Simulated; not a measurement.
{"formula": "Li2CaIrCl8", "space_group": "P-1", "property": "effective masses", "method": {"name": "r²SCAN+rVV10 without spin–orbit coupling or phonons, as the bare bands' conductivity masses, averaged over each edge's carriers at 300 K", "program": "The DFT code and BoltzTraP2 26.3.1"}, "notes": ["A carrier's mass is the harmonic mean over directions.", "The distance to the next band is the least at one k-point, among the states within 0.1 eV of the edge.", "Spin–orbit coupling on its heavy atoms can change the masses markedly.", "The moments are held in their order, which a real crystal may have lost at 300 K. Another order, even of nearly the same energy, can halve or double a heavy mass.", "Values are capped at 50 mₑ. A heavier mass is only rough, and the interpolation's noise can make it far too light.", "The remaining notes are on the crystal's structure and ground state.", "Without a U, the gap in r²SCAN+rVV10 of a compound with moments on an open d shell can be several times too narrow.", "The magnetic orders were compared without spin–orbit coupling, which is strong on Ir, and can change which is lowest.", "r²SCAN+rVV10 can choose the wrong magnetic order, or give one to a crystal that really has none."], "caution": "Some of these results are doubtful; see the notes after them.", "values": {"electron_mass_mₑ": 21, "electron_masses_by_direction_mₑ": {"at 11° from the normal to the bc plane": 12, "at 11° from b": 20, "at 3° from the normal to the ab plane": "over 50"}, "electron_density_of_states_mass_mₑ": 12, "effective_density_of_conduction_states_at_300_K_per_cm3": 1e+21, "distance_to_the_next_conduction_band_of_its_spin_eV": 1.85, "hole_mass_mₑ": 13, "hole_masses_by_direction_mₑ": {"at 3° from the normal to the bc plane": 7.7, "at 5° from the normal to the ab plane": 14, "at 5° from b": 43}, "hole_density_of_states_mass_mₑ": 10, "effective_density_of_valence_states_at_300_K_per_cm3": 8.2e+20, "distance_to_the_next_valence_band_of_its_spin_eV": 0.03}, "structure": {"cell": {"a": 6.155, "b": 6.262, "c": 7.753, "alpha": 69.96, "beta": 88.2, "gamma": 79.17}, "sites": [["Li", "2i", 0.4601, 0.3337, 0.1929], ["Ca", "1a", 0, 0, 0], ["Ir", "1b", 0, 0, 0.5], ["Cl", "2i", 0.0793, 0.2625, 0.2139], ["Cl", "2i", 0.1282, 0.2214, 0.6472], ["Cl", "2i", 0.3512, 0.783, 0.5176], ["Cl", "2i", 0.4036, 0.7364, 0.0691]], "relaxed_in": "r²SCAN+rVV10", "starting_structure": "a calculated one from the Alexandria database"}, "ground_state": {"method": "r²SCAN+rVV10", "program": "dft", "energy_above_hull_meV_per_atom": 43, "magnetic_order": "antiferromagnetic"}, "notes_on_the_results": {"notes": ["Electrons: 11.9 mₑ at 11° from the normal to the bc plane, 20.5 at 11° from b and 110 at 3° from the normal to the ab plane, with a harmonic mean of 21.1. Their density-of-states mass, with all bands and valleys, is 12.0 mₑ. At the edge's own wavevector, the next band of its spin lies 2.07 eV higher. Among the states within 0.1 eV of the edge, that vertical distance falls to about 1.85 eV.", "The gap of these bands, 0.46 eV, is well under HSE06's, 1.53, so their edges may be other states than the real ones, or have other shapes.", "The magnetic cell is twice as large as the crystal's primitive cell. That folds the bands, so the next band can be the same one, brought from another wavevector."], "on_the_method": {"known_error": "We have no test on magnets or on bands as narrow as its electrons' and holes', whose masses depend strongly on the functional, and whose real carriers often hop as small polarons."}}, "run_times": {"this_property": ["r²SCAN+rVV10 single point with band energies, 6 runs (24 atoms, 72 k-points, spin-polarised): from 24 s (bands at 1 k-point) to 2.3 min (bands at 320 k-points) on 16 vCPUs (Intel Xeon), summing to 7.5 min.", "BoltzTraP2, band interpolation and Boltzmann transport (24 atoms, 12 bands, 321 irreducible k-points): 5 s on 4 vCPUs (AMD EPYC).", "Together these used 2.0 vCPU-hours."]}}